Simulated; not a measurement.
{"formula": "KOsH2Cl8", "space_group": "P-1", "property": "refractive index and optical absorption", "method": {"name": "r²SCAN+rVV10 by independent particles, moved to HSE06's gap, without excitons, local fields, phonons or spin–orbit coupling", "program": "dft", "known_error": "We have no test on magnets, and in our tests on 54 other crystals with direct gaps over 1.2 eV, it missed the refractive index measured below the gap by 3% on average."}, "notes": ["In a magnet one shift for all transitions is crude, and those within an ion's own shell, which colour many such crystals, are missing. If p, d or f levels of Os form a band edge, spin–orbit coupling mixes them, which can brighten a weak or forbidden transition, though not one that parity forbids.", "Spin–orbit coupling, which is left out, may change the gap and this spectrum.", "The onsets share the error of HSE06's gap. In our one test on a magnet of a 4d or 5d metal HSE06's gap was about 2 eV wider than the measured one, and in 44 magnetic insulators of 3d metals it missed by 0.7 eV on average.", "The remaining notes are on the crystal's structure and ground state.", "Without a U, the gap in r²SCAN+rVV10 of a compound with moments on an open d shell can be several times too narrow.", "With spin–orbit coupling a gap in r²SCAN+rVV10 is usually too narrow, so it needn't be nearer the real one than the gap without.", "The magnetic orders were compared without spin–orbit coupling, which is strong on Os, and can change which is lowest.", "r²SCAN+rVV10 can choose the wrong magnetic order, or give one to a crystal that really has none."], "caution": "The crystal's structure or ground state is in some doubt; see the notes after the results.", "values": {"refractive_index_at_long_wavelengths": 2.01, "electronic_permittivity": 4.05, "refractive_index_at_589_nm": 2.26, "refractive_index_at_589_nm_by_polarisation": {"at 49° from b": 2.16, "at 41° from c": 2.24, "at 15° from a": 2.38}, "birefringence_at_long_wavelengths": 0.115, "birefringence_at_589_nm": 0.22, "abbe_number": null, "onset_of_direct_absorption_at_1_per_μm_eV": 2.35, "onset_above_band_gap_eV": 0.03, "onset_of_direct_absorption_at_10_per_μm_eV": 2.45, "direct_absorption_at_589_nm_per_μm": 0, "efficiency_of_an_ideal_solar_cell_0.5_μm_thick_by_direct_absorption_percent": 14.7}, "structure": {"cell": {"a": 6.13, "b": 7.307, "c": 6.286, "alpha": 86.89, "beta": 97.17, "gamma": 101.49}, "sites": [["K", "1a", 0, 0, 0], ["Os", "1e", 0.5, 0.5, 0], ["H", "2i", 0.3692, 0.8068, 0.6025], ["Cl", "2i", 0.2026, 0.8955, 0.5595], ["Cl", "2i", 0.1542, 0.4308, 0.8033], ["Cl", "2i", 0.4181, 0.7707, 0.1121], ["Cl", "2i", 0.3528, 0.3361, 0.2939]], "relaxed_in": "r²SCAN+rVV10", "starting_structure": "a calculated one from the Alexandria database"}, "ground_state": {"method": "r²SCAN+rVV10", "program": "dft", "energy_above_hull_meV_per_atom": 12, "magnetic_order": "antiferromagnetic"}, "notes_on_the_results": {"notes": ["Every transition is moved up by 0.99 eV, which makes the least direct gap 2.35 eV, as in HSE06. The band gap in HSE06 is 2.32 eV, and without phonons nothing is absorbed between the two.", "The transition across r²SCAN+rVV10's least direct gap is weak: its Kane energy 2|p|²/m is 0.03 eV, as a mean over polarisations. No transition at that point up to 3.0 eV higher has a mean Kane energy of 1 eV.", "The polarisations' onsets lie close together: their spread, from where one reaches 1 per μm to where all do, is 0.04 eV.", "Up to 9 eV, the mean ε₂, smoothed by 0.1 eV, has peaks of 2.3 at 2.5 eV, 5.5 at 3.4 eV, 3.0 at 5.9 eV and 4.4 at 7.9 eV.", "The mean index rises by 0.0341 from 656 to 486 nm, for an Abbe number of 37.0, which doesn't count, since the crystal absorbs at or near those wavelengths.", "Sunlight (AM1.5G) offers 8.7 mA/cm² above the band gap of 2.32 eV, of which a film 500 nm thick on a mirror, with no reflection at its front, absorbs 7.9. With only the radiative loss of a perfect absorber with that gap, a film's efficiency would be 14.7%.", "The remaining notes are on the crystal's structure and ground state.", "The crystal's relaxation moved far from the starting structure.", "The crystal's strongest bonds, judged by their lengths, formed layers before its relaxation, and now form a three-dimensional network."]}, "run_times": {"this_property": ["HSE06 single point with band energies (24 atoms, 18 k-points, bands at 8 k-points, spin-polarised): 68 s on 32 vCPUs (Intel Xeon).", "r²SCAN+rVV10 single point with independent-particle optics (24 atoms, 80 k-points, 195 bands, k·p interpolation between the k-points, spin-polarised): 4.2 min on 16 vCPUs (Intel Xeon).", "r²SCAN+rVV10 single point with independent-particle optics (24 atoms, 80 k-points, 1 k-point for the optics, 45 empty bands, spin-polarised): 57 s on 16 vCPUs (Intel Xeon).", "Together these used 2.0 vCPU-hours."]}}